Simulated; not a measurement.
{"formula": "La2SiO5", "space_group": "C2/c", "property": "infrared spectrum", "method": {"name": "r²SCAN, from the harmonic vibrations at Γ and the Born charges", "program": "dft", "known_error": "In our tests of r²SCAN on 200 measured infrared and Raman lines of 41 crystals, half of the frequencies were within 1.6% and nine in ten within 7%, soft ones worst, but no intensity was compared with a measurement."}, "notes": ["By symmetry, the optical modes are 35Ag + 37Bg, seen in Raman spectra alone; and 34Au + 35Bu, seen in infrared spectra alone.", "Only a few kinds of bond are examined in naming a mode's motion, so it may also stretch others.", "The lines are at their harmonic, transverse frequencies. Stability away from Γ wasn't calculated. Intensities are areas, averaged over directions and for a mole of the formula as it's written. A relative one has the largest as 100, and is null where symmetry forbids the line. Brackets give the direction of the field that is absorbed. Only the main shares of the kinetic energy are given.", "The remaining notes are on the crystal's structure and ground state.", "The gap in r²SCAN is typically 20 to 30% too narrow, by our tests."], "caution": "Some of these results are doubtful; see the notes after them.", "values": {"infrared_active_lines": 69, "strongest_line_cm-1": 923, "its_intensity_km_per_mol": 540, "total_intensity_km_per_mol": 6912, "highest_polar_longitudinal_frequency_cm-1": 1000, "lines": [{"frequency_cm-1": 47, "symmetry": "Bg", "relative_intensity": null, "raman_active": true, "kinetic_energy": "La 76%, O 22%"}, {"frequency_cm-1": 58, "symmetry": "Au (∥ b)", "relative_intensity": 0, "raman_active": false, "kinetic_energy": "La 81%"}, {"frequency_cm-1": 58, "symmetry": "Bg", "relative_intensity": null, "raman_active": true, "kinetic_energy": "La 80%, O 17%"}, {"frequency_cm-1": 67, "symmetry": "Bu (⊥ b)", "relative_intensity": 1, "raman_active": false, "kinetic_energy": "La 73%, O 25%"}, {"frequency_cm-1": 72, "symmetry": "Bg", "relative_intensity": null, "raman_active": true, "kinetic_energy": "La 77%, O 21%"}, {"frequency_cm-1": 73, "symmetry": "Ag", "relative_intensity": null, "raman_active": true, "kinetic_energy": "La 88%"}, {"frequency_cm-1": 77, "symmetry": "Au (∥ b)", "relative_intensity": 0, "raman_active": false, "kinetic_energy": "La 71%, O 28%"}, {"frequency_cm-1": 81, "symmetry": "Bu (⊥ b)", "relative_intensity": 3, "raman_active": false, "kinetic_energy": "La 71%, O 24%"}, {"frequency_cm-1": 89, "symmetry": "Bg", "relative_intensity": null, "raman_active": true, "kinetic_energy": "La 71%, O 25%"}, {"frequency_cm-1": 89, "symmetry": "Au (∥ b)", "relative_intensity": 3, "raman_active": false, "kinetic_energy": "La 82%, O 17%"}, {"frequency_cm-1": 90, "symmetry": "Ag", "relative_intensity": null, "raman_active": true, "kinetic_energy": "La 77%, O 18%"}, {"frequency_cm-1": 92, "symmetry": "Bu (⊥ b)", "relative_intensity": 1, "raman_active": false, "kinetic_energy": "La 78%, O 20%"}, {"frequency_cm-1": 94, "symmetry": "Au (∥ b)", "relative_intensity": 0, "raman_active": false, "kinetic_energy": "La 83%"}, {"frequency_cm-1": 97, "symmetry": "Ag", "relative_intensity": null, "raman_active": true, "kinetic_energy": "La 73%, O 26%"}, {"frequency_cm-1": 98, "symmetry": "Ag", "relative_intensity": null, "raman_active": true, "kinetic_energy": "La 53%, O 43%"}, {"frequency_cm-1": 101, "symmetry": "Bu (⊥ b)", "relative_intensity": 7, "raman_active": false, "kinetic_energy": "La 89%"}, {"frequency_cm-1": 108, "symmetry": "Ag", "relative_intensity": null, "raman_active": true, "kinetic_energy": "La 84%"}, {"frequency_cm-1": 109, "symmetry": "Bu (⊥ b)", "relative_intensity": 12, "raman_active": false, "kinetic_energy": "La 49%, O 46%"}, {"frequency_cm-1": 109, "symmetry": "Bg", "relative_intensity": null, "raman_active": true, "kinetic_energy": "O 64%, La 31%"}, {"frequency_cm-1": 113, "symmetry": "Bu (⊥ b)", "relative_intensity": 4, "raman_active": false, "kinetic_energy": "La 56%, O 39%"}, {"frequency_cm-1": 114, "symmetry": "Ag", "relative_intensity": null, "raman_active": true, "kinetic_energy": "La 65%, O 31%"}, {"frequency_cm-1": 114, "symmetry": "Au (∥ b)", "relative_intensity": 0, "raman_active": false, "kinetic_energy": "O 57%, La 35%"}, {"frequency_cm-1": 119, "symmetry": "Bg", "relative_intensity": null, "raman_active": true, "kinetic_energy": "O 51%, La 38%"}, {"frequency_cm-1": 126, "symmetry": "Bg", "relative_intensity": null, "raman_active": true, "kinetic_energy": "La 65%, O 28%"}, {"frequency_cm-1": 128, "symmetry": "Ag", "relative_intensity": null, "raman_active": true, "kinetic_energy": "O 65%, La 26%"}, {"frequency_cm-1": 128, "symmetry": "Au (∥ b)", "relative_intensity": 0, "raman_active": false, "kinetic_energy": "La 86%"}, {"frequency_cm-1": 129, "symmetry": "Bu (⊥ b)", "relative_intensity": 14, "raman_active": false, "kinetic_energy": "O 64%, La 31%"}, {"frequency_cm-1": 131, "symmetry": "Ag", "relative_intensity": null, "raman_active": true, "kinetic_energy": "La 53%, O 35%"}, {"frequency_cm-1": 134, "symmetry": "Au (∥ b)", "relative_intensity": 3, "raman_active": false, "kinetic_energy": "O 53%, La 35%"}, {"frequency_cm-1": 134, "symmetry": "Bg", "relative_intensity": null, "raman_active": true, "kinetic_energy": "La 47%, O 46%"}, {"frequency_cm-1": 138, "symmetry": "Bg", "relative_intensity": null, "raman_active": true, "kinetic_energy": "La 77%, O 20%"}, {"frequency_cm-1": 138, "symmetry": "Bu (⊥ b)", "relative_intensity": 0, "raman_active": false, "kinetic_energy": "La 53%, O 37%"}, {"frequency_cm-1": 139, "symmetry": "Ag", "relative_intensity": null, "raman_active": true, "kinetic_energy": "La 84%"}, {"frequency_cm-1": 143, "symmetry": "Bg", "relative_intensity": null, "raman_active": true, "kinetic_energy": "La 60%, O 34%"}, {"frequency_cm-1": 151, "symmetry": "Bu (⊥ b)", "relative_intensity": 16, "raman_active": false, "kinetic_energy": "O 52%, La 40%"}, {"frequency_cm-1": 153, "symmetry": "Au (∥ b)", "relative_intensity": 9, "raman_active": false, "kinetic_energy": "O 68%, La 26%"}, {"frequency_cm-1": 161, "symmetry": "Bg", "relative_intensity": null, "raman_active": true, "kinetic_energy": "O 53%, La 32%"}, {"frequency_cm-1": 163, "symmetry": "Ag", "relative_intensity": null, "raman_active": true, "kinetic_energy": "O 49%, La 44%"}, {"frequency_cm-1": 169, "symmetry": "Bu (⊥ b)", "relative_intensity": 9, "raman_active": false, "kinetic_energy": "O 71%, Si 17%", "motion": "shifts SiO₄ groups"}, {"frequency_cm-1": 172, "symmetry": "Bg", "relative_intensity": null, "raman_active": true, "kinetic_energy": "La 50%, O 46%"}, {"frequency_cm-1": 177, "symmetry": "Au (∥ b)", "relative_intensity": 1, "raman_active": false, "kinetic_energy": "La 68%, O 26%"}, {"frequency_cm-1": 181, "symmetry": "Au (∥ b)", "relative_intensity": 0, "raman_active": false, "kinetic_energy": "La 73%, O 23%"}, {"frequency_cm-1": 182, "symmetry": "Ag", "relative_intensity": null, "raman_active": true, "kinetic_energy": "O 62%, La 36%"}, {"frequency_cm-1": 184, "symmetry": "Bu (⊥ b)", "relative_intensity": 2, "raman_active": false, "kinetic_energy": "O 48%, La 45%"}, {"frequency_cm-1": 190, "symmetry": "Au (∥ b)", "relative_intensity": 14, "raman_active": false, "kinetic_energy": "La 61%, O 37%"}, {"frequency_cm-1": 190, "symmetry": "Bg", "relative_intensity": null, "raman_active": true, "kinetic_energy": "La 69%, O 24%"}, {"frequency_cm-1": 191, "symmetry": "Ag", "relative_intensity": null, "raman_active": true, "kinetic_energy": "La 62%, O 33%"}, {"frequency_cm-1": 193, "symmetry": "Bg", "relative_intensity": null, "raman_active": true, "kinetic_energy": "O 72%, La 19%", "motion": "stretches La–O"}, {"frequency_cm-1": 194, "symmetry": "Bu (⊥ b)", "relative_intensity": 52, "raman_active": false, "kinetic_energy": "O 49%, La 44%"}, {"frequency_cm-1": 211, "symmetry": "Au (∥ b)", "relative_intensity": 0, "raman_active": false, "kinetic_energy": "O 59%, La 38%"}, {"frequency_cm-1": 212, "symmetry": "Bg", "relative_intensity": null, "raman_active": true, "kinetic_energy": "O 65%, La 24%"}, {"frequency_cm-1": 212, "symmetry": "Ag", "relative_intensity": null, "raman_active": true, "kinetic_energy": "O 63%, La 23%"}, {"frequency_cm-1": 214, "symmetry": "Au (∥ b)", "relative_intensity": 1, "raman_active": false, "kinetic_energy": "O 69%, La 22%", "motion": "stretches La–O"}, {"frequency_cm-1": 216, "symmetry": "Bu (⊥ b)", "relative_intensity": 8, "raman_active": false, "kinetic_energy": "O 91%", "motion": "turns SiO₄ groups"}, {"frequency_cm-1": 220, "symmetry": "Bg", "relative_intensity": null, "raman_active": true, "kinetic_energy": "O 62%, La 26%"}, {"frequency_cm-1": 224, "symmetry": "Bu (⊥ b)", "relative_intensity": 1, "raman_active": false, "kinetic_energy": "La 52%, O 43%"}, {"frequency_cm-1": 224, "symmetry": "Ag", "relative_intensity": null, "raman_active": true, "kinetic_energy": "La 65%, O 34%"}, {"frequency_cm-1": 242, "symmetry": "Ag", "relative_intensity": null, "raman_active": true, "kinetic_energy": "O 77%", "motion": "stretches La–O"}, {"frequency_cm-1": 245, "symmetry": "Au (∥ b)", "relative_intensity": 3, "raman_active": false, "kinetic_energy": "O 75%", "motion": "stretches La–O"}, {"frequency_cm-1": 250, "symmetry": "Bu (⊥ b)", "relative_intensity": 79, "raman_active": false, "kinetic_energy": "O 72%, La 18%", "motion": "stretches La–O"}, {"frequency_cm-1": 253, "symmetry": "Ag", "relative_intensity": null, "raman_active": true, "kinetic_energy": "O 62%, La 21%, Si 16%", "motion": "shifts SiO₄ groups"}, {"frequency_cm-1": 253, "symmetry": "Bg", "relative_intensity": null, "raman_active": true, "kinetic_energy": "O 78%", "motion": "stretches La–O"}, {"frequency_cm-1": 259, "symmetry": "Au (∥ b)", "relative_intensity": 49, "raman_active": false, "kinetic_energy": "O 73%, La 19%", "motion": "stretches La–O"}, {"frequency_cm-1": 262, "symmetry": "Bu (⊥ b)", "relative_intensity": 16, "raman_active": false, "kinetic_energy": "O 80%", "motion": "stretches La–O"}, {"frequency_cm-1": 263, "symmetry": "Au (∥ b)", "relative_intensity": 29, "raman_active": false, "kinetic_energy": "O 81%", "motion": "stretches La–O"}, {"frequency_cm-1": 267, "symmetry": "Ag", "relative_intensity": null, "raman_active": true, "kinetic_energy": "O 80%", "motion": "stretches La–O"}, {"frequency_cm-1": 275, "symmetry": "Bg", "relative_intensity": null, "raman_active": true, "kinetic_energy": "O 79%", "motion": "stretches La–O"}, {"frequency_cm-1": 276, "symmetry": "Bu (⊥ b)", "relative_intensity": 60, "raman_active": false, "kinetic_energy": "O 92%", "motion": "stretches La–O"}, {"frequency_cm-1": 284, "symmetry": "Ag", "relative_intensity": null, "raman_active": true, "kinetic_energy": "O 97%", "motion": "stretches La–O"}, {"frequency_cm-1": 286, "symmetry": "Bu (⊥ b)", "relative_intensity": 30, "raman_active": false, "kinetic_energy": "O 84%", "motion": "stretches La–O"}, {"frequency_cm-1": 286, "symmetry": "Bg", "relative_intensity": null, "raman_active": true, "kinetic_energy": "O 80%", "motion": "stretches La–O"}, {"frequency_cm-1": 292, "symmetry": "Au (∥ b)", "relative_intensity": 16, "raman_active": false, "kinetic_energy": "O 91%", "motion": "stretches La–O"}, {"frequency_cm-1": 302, "symmetry": "Bg", "relative_intensity": null, "raman_active": true, "kinetic_energy": "O 93%", "motion": "stretches La–O"}, {"frequency_cm-1": 314, "symmetry": "Au (∥ b)", "relative_intensity": 50, "raman_active": false, "kinetic_energy": "O 92%", "motion": "stretches La–O"}, {"frequency_cm-1": 323, "symmetry": "Ag", "relative_intensity": null, "raman_active": true, "kinetic_energy": "O 91%", "motion": "stretches La–O"}, {"frequency_cm-1": 332, "symmetry": "Bu (⊥ b)", "relative_intensity": 7, "raman_active": false, "kinetic_energy": "O 96%", "motion": "bends SiO₄ groups"}, {"frequency_cm-1": 336, "symmetry": "Bg", "relative_intensity": null, "raman_active": true, "kinetic_energy": "O 98%", "motion": "stretches La–O"}, {"frequency_cm-1": 339, "symmetry": "Au (∥ b)", "relative_intensity": 1, "raman_active": false, "kinetic_energy": "O 97%", "motion": "bends SiO₄ groups"}, {"frequency_cm-1": 341, "symmetry": "Bu (⊥ b)", "relative_intensity": 0, "raman_active": false, "kinetic_energy": "O 94%", "motion": "stretches La–O"}, {"frequency_cm-1": 342, "symmetry": "Ag", "relative_intensity": null, "raman_active": true, "kinetic_energy": "O 94%", "motion": "stretches La–O"}, {"frequency_cm-1": 349, "symmetry": "Bg", "relative_intensity": null, "raman_active": true, "kinetic_energy": "O 97%", "motion": "stretches La–O"}, {"frequency_cm-1": 349, "symmetry": "Ag", "relative_intensity": null, "raman_active": true, "kinetic_energy": "O 99%", "motion": "bends SiO₄ groups"}, {"frequency_cm-1": 356, "symmetry": "Au (∥ b)", "relative_intensity": 10, "raman_active": false, "kinetic_energy": "O 97%", "motion": "bends SiO₄ groups"}, {"frequency_cm-1": 361, "symmetry": "Ag", "relative_intensity": null, "raman_active": true, "kinetic_energy": "O 96%", "motion": "stretches La–O"}, {"frequency_cm-1": 368, "symmetry": "Bg", "relative_intensity": null, "raman_active": true, "kinetic_energy": "O 81%", "motion": "stretches La–O"}, {"frequency_cm-1": 372, "symmetry": "Bu (⊥ b)", "relative_intensity": 7, "raman_active": false, "kinetic_energy": "O 93%", "motion": "stretches La–O"}, {"frequency_cm-1": 388, "symmetry": "Au (∥ b)", "relative_intensity": 3, "raman_active": false, "kinetic_energy": "O 78%, Si 17%", "motion": "stretches La–O"}, {"frequency_cm-1": 391, "symmetry": "Au (∥ b)", "relative_intensity": 0, "raman_active": false, "kinetic_energy": "O 97%", "motion": "bends SiO₄ groups"}, {"frequency_cm-1": 399, "symmetry": "Ag", "relative_intensity": null, "raman_active": true, "kinetic_energy": "O 98%", "motion": "bends SiO₄ groups"}, {"frequency_cm-1": 402, "symmetry": "Bg", "relative_intensity": null, "raman_active": true, "kinetic_energy": "O 98%", "motion": "bends SiO₄ groups"}, {"frequency_cm-1": 408, "symmetry": "Ag", "relative_intensity": null, "raman_active": true, "kinetic_energy": "O 95%", "motion": "bends SiO₄ groups"}, {"frequency_cm-1": 429, "symmetry": "Bu (⊥ b)", "relative_intensity": 48, "raman_active": false, "kinetic_energy": "O 93%", "motion": "stretches La–O"}, {"frequency_cm-1": 433, "symmetry": "Bg", "relative_intensity": null, "raman_active": true, "kinetic_energy": "O 83%", "motion": "stretches La–O"}, {"frequency_cm-1": 438, "symmetry": "Bu (⊥ b)", "relative_intensity": 25, "raman_active": false, "kinetic_energy": "O 91%", "motion": "stretches La–O"}, {"frequency_cm-1": 441, "symmetry": "Au (∥ b)", "relative_intensity": 0, "raman_active": false, "kinetic_energy": "O 86%", "motion": "stretches La–O"}, {"frequency_cm-1": 457, "symmetry": "Ag", "relative_intensity": null, "raman_active": true, "kinetic_energy": "O 88%", "motion": "stretches La–O"}, {"frequency_cm-1": 459, "symmetry": "Bg", "relative_intensity": null, "raman_active": true, "kinetic_energy": "O 94%", "motion": "stretches La–O"}, {"frequency_cm-1": 468, "symmetry": "Bu (⊥ b)", "relative_intensity": 7, "raman_active": false, "kinetic_energy": "O 78%, Si 20%", "motion": "bends SiO₄ groups"}, {"frequency_cm-1": 476, "symmetry": "Bu (⊥ b)", "relative_intensity": 4, "raman_active": false, "kinetic_energy": "O 85%", "motion": "bends SiO₄ groups"}, {"frequency_cm-1": 478, "symmetry": "Au (∥ b)", "relative_intensity": 2, "raman_active": false, "kinetic_energy": "O 80%, Si 19%", "motion": "bends SiO₄ groups"}, {"frequency_cm-1": 483, "symmetry": "Ag", "relative_intensity": null, "raman_active": true, "kinetic_energy": "O 71%, Si 28%", "motion": "bends SiO₄ groups"}, {"frequency_cm-1": 485, "symmetry": "Bg", "relative_intensity": null, "raman_active": true, "kinetic_energy": "O 69%, Si 30%", "motion": "bends SiO₄ groups"}, {"frequency_cm-1": 491, "symmetry": "Au (∥ b)", "relative_intensity": 11, "raman_active": false, "kinetic_energy": "O 91%", "motion": "bends SiO₄ groups"}, {"frequency_cm-1": 492, "symmetry": "Bg", "relative_intensity": null, "raman_active": true, "kinetic_energy": "O 75%, Si 24%", "motion": "bends SiO₄ groups"}, {"frequency_cm-1": 492, "symmetry": "Bu (⊥ b)", "relative_intensity": 5, "raman_active": false, "kinetic_energy": "O 70%, Si 28%", "motion": "bends SiO₄ groups"}, {"frequency_cm-1": 502, "symmetry": "Au (∥ b)", "relative_intensity": 9, "raman_active": false, "kinetic_energy": "O 74%, Si 25%", "motion": "bends SiO₄ groups"}, {"frequency_cm-1": 502, "symmetry": "Ag", "relative_intensity": null, "raman_active": true, "kinetic_energy": "O 74%, Si 24%", "motion": "bends SiO₄ groups"}, {"frequency_cm-1": 504, "symmetry": "Au (∥ b)", "relative_intensity": 25, "raman_active": false, "kinetic_energy": "O 77%, Si 21%", "motion": "bends SiO₄ groups"}, {"frequency_cm-1": 510, "symmetry": "Bu (⊥ b)", "relative_intensity": 48, "raman_active": false, "kinetic_energy": "O 72%, Si 28%", "motion": "bends SiO₄ groups"}, {"frequency_cm-1": 520, "symmetry": "Bu (⊥ b)", "relative_intensity": 8, "raman_active": false, "kinetic_energy": "O 73%, Si 26%", "motion": "bends SiO₄ groups"}, {"frequency_cm-1": 528, "symmetry": "Bg", "relative_intensity": null, "raman_active": true, "kinetic_energy": "O 80%, Si 18%", "motion": "bends SiO₄ groups"}, {"frequency_cm-1": 533, "symmetry": "Ag", "relative_intensity": null, "raman_active": true, "kinetic_energy": "O 76%, Si 22%", "motion": "bends SiO₄ groups"}, {"frequency_cm-1": 545, "symmetry": "Au (∥ b)", "relative_intensity": 3, "raman_active": false, "kinetic_energy": "O 86%", "motion": "bends SiO₄ groups"}, {"frequency_cm-1": 546, "symmetry": "Bg", "relative_intensity": null, "raman_active": true, "kinetic_energy": "O 80%, Si 20%", "motion": "bends SiO₄ groups"}, {"frequency_cm-1": 558, "symmetry": "Bu (⊥ b)", "relative_intensity": 7, "raman_active": false, "kinetic_energy": "O 85%", "motion": "bends SiO₄ groups"}, {"frequency_cm-1": 561, "symmetry": "Bg", "relative_intensity": null, "raman_active": true, "kinetic_energy": "O 82%, Si 17%", "motion": "bends SiO₄ groups"}, {"frequency_cm-1": 567, "symmetry": "Ag", "relative_intensity": null, "raman_active": true, "kinetic_energy": "O 85%", "motion": "bends SiO₄ groups"}, {"frequency_cm-1": 826, "symmetry": "Au (∥ b)", "relative_intensity": 38, "raman_active": false, "kinetic_energy": "O 80%, Si 19%", "motion": "stretches Si–O"}, {"frequency_cm-1": 828, "symmetry": "Ag", "relative_intensity": null, "raman_active": true, "kinetic_energy": "O 71%, Si 29%", "motion": "stretches Si–O"}, {"frequency_cm-1": 829, "symmetry": "Bu (⊥ b)", "relative_intensity": 96, "raman_active": false, "kinetic_energy": "O 71%, Si 29%", "motion": "stretches Si–O"}, {"frequency_cm-1": 836, "symmetry": "Ag", "relative_intensity": null, "raman_active": true, "kinetic_energy": "O 87%", "motion": "stretches Si–O"}, {"frequency_cm-1": 839, "symmetry": "Bg", "relative_intensity": null, "raman_active": true, "kinetic_energy": "O 76%, Si 23%", "motion": "stretches Si–O"}, {"frequency_cm-1": 844, "symmetry": "Au (∥ b)", "relative_intensity": 0, "raman_active": false, "kinetic_energy": "O 94%", "motion": "stretches Si–O"}, {"frequency_cm-1": 849, "symmetry": "Bu (⊥ b)", "relative_intensity": 33, "raman_active": false, "kinetic_energy": "O 57%, Si 42%", "motion": "stretches Si–O antisymmetrically"}, {"frequency_cm-1": 860, "symmetry": "Bu (⊥ b)", "relative_intensity": 37, "raman_active": false, "kinetic_energy": "O 80%, Si 20%", "motion": "stretches Si–O"}, {"frequency_cm-1": 863, "symmetry": "Ag", "relative_intensity": null, "raman_active": true, "kinetic_energy": "O 87%", "motion": "stretches Si–O"}, {"frequency_cm-1": 865, "symmetry": "Bg", "relative_intensity": null, "raman_active": true, "kinetic_energy": "O 74%, Si 25%", "motion": "stretches Si–O"}, {"frequency_cm-1": 873, "symmetry": "Au (∥ b)", "relative_intensity": 22, "raman_active": false, "kinetic_energy": "O 76%, Si 24%", "motion": "stretches Si–O"}, {"frequency_cm-1": 878, "symmetry": "Bg", "relative_intensity": null, "raman_active": true, "kinetic_energy": "O 61%, Si 39%", "motion": "stretches Si–O antisymmetrically"}, {"frequency_cm-1": 884, "symmetry": "Ag", "relative_intensity": null, "raman_active": true, "kinetic_energy": "O 66%, Si 34%", "motion": "stretches Si–O antisymmetrically"}, {"frequency_cm-1": 891, "symmetry": "Bu (⊥ b)", "relative_intensity": 26, "raman_active": false, "kinetic_energy": "O 59%, Si 41%", "motion": "stretches Si–O antisymmetrically"}, {"frequency_cm-1": 892, "symmetry": "Bg", "relative_intensity": null, "raman_active": true, "kinetic_energy": "O 57%, Si 43%", "motion": "stretches Si–O antisymmetrically"}, {"frequency_cm-1": 896, "symmetry": "Au (∥ b)", "relative_intensity": 53, "raman_active": false, "kinetic_energy": "O 60%, Si 39%", "motion": "stretches Si–O antisymmetrically"}, {"frequency_cm-1": 908, "symmetry": "Ag", "relative_intensity": null, "raman_active": true, "kinetic_energy": "O 58%, Si 42%", "motion": "stretches Si–O antisymmetrically"}, {"frequency_cm-1": 911, "symmetry": "Au (∥ b)", "relative_intensity": 83, "raman_active": false, "kinetic_energy": "O 58%, Si 42%", "motion": "stretches Si–O antisymmetrically"}, {"frequency_cm-1": 919, "symmetry": "Bg", "relative_intensity": null, "raman_active": true, "kinetic_energy": "O 58%, Si 42%", "motion": "stretches Si–O antisymmetrically"}, {"frequency_cm-1": 923, "symmetry": "Bu (⊥ b)", "relative_intensity": 100, "raman_active": false, "kinetic_energy": "O 57%, Si 43%", "motion": "stretches Si–O antisymmetrically"}, {"frequency_cm-1": 924, "symmetry": "Ag", "relative_intensity": null, "raman_active": true, "kinetic_energy": "O 57%, Si 43%", "motion": "stretches Si–O antisymmetrically"}, {"frequency_cm-1": 936, "symmetry": "Bu (⊥ b)", "relative_intensity": 58, "raman_active": false, "kinetic_energy": "O 59%, Si 41%", "motion": "stretches Si–O antisymmetrically"}, {"frequency_cm-1": 941, "symmetry": "Au (∥ b)", "relative_intensity": 6, "raman_active": false, "kinetic_energy": "O 59%, Si 41%", "motion": "stretches Si–O antisymmetrically"}, {"frequency_cm-1": 946, "symmetry": "Bg", "relative_intensity": null, "raman_active": true, "kinetic_energy": "O 57%, Si 43%", "motion": "stretches Si–O antisymmetrically"}]}, "structure": {"cell": {"a": 11.433, "b": 11.853, "c": 11.655, "beta": 98.8}, "sites": [["La", "8f", 0.0253, 0.1383, 0.4294], ["La", "8f", 0.1411, 0.3571, 0.9302], ["La", "8f", 0.1915, 0.3327, 0.2575], ["Si", "4e", 0, 0.8725, 0.25], ["Si", "8f", 0.1683, 0.4023, 0.5595], ["O", "4e", 0, 0.248, 0.25], ["O", "8f", 0.0217, 0.0514, 0.637], ["O", "8f", 0.0595, 0.3123, 0.5389], ["O", "8f", 0.1155, 0.2077, 0.7898], ["O", "8f", 0.1293, 0.4818, 0.1197], ["O", "8f", 0.1659, 0.22, 0.0767], ["O", "8f", 0.2047, 0.4439, 0.4344], ["O", "8f", 0.2159, 0.1567, 0.3661]], "relaxed_in": "r²SCAN", "starting_structure": "a calculated one from the Materials Project"}, "ground_state": {"method": "r²SCAN", "program": "dft", "energy_above_hull_meV_per_atom": 76, "magnetic_order": "none"}, "notes_on_the_results": {"notes": ["The second strongest line, at 829 cm⁻¹, is 96% as strong as the strongest, so a small error could make them change places.", "The Born charges, as means over directions and each element's atoms, are 3.96 for La, 3.32 for Si and −2.25 for O. A line's dipole needn't follow from the mean Born charges, since their principal values run from −3.17 to −1.19 for O.", "The remaining notes are on the crystal's structure and ground state.", "The crystal lies 76 meV per atom above another structure of this formula, one from the Materials Project in space group P2_1/c."]}, "run_times": {"this_property": ["r²SCAN DFPT Γ-point phonons, permittivity and Born charges with their ground state (48 atoms, 16 k-points, further k-points of its own for the field's response): 2.8 min on 16 vCPUs (AMD EPYC)."]}}